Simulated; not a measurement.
{"formula": "Fe2VSn", "space_group": "Fm-3m", "property": "relaxed structure and ground state", "method": {"name": "PBE", "program": "VASP 6.6.1", "in_general": "The crystal is relaxed with density functional theory in VASP, a plane-wave PAW code, using PBE, a GGA functional, with spin. DFT starts from a learned potential's guess (PET-MAD or PET-OMat) where that lies near the starting structure, and from the starting structure too where the guess goes far. A few collinear magnetic orders are tried wherever a moment survives, and the relaxation keeps the starting symmetry unless such an order lowers it. All this is at 0 K, for perfectly ordered crystals, without zero-point energy, spin–orbit coupling, a Hubbard U or long-range dispersion forces. VASP gives the energies, forces and stresses, and our own optimiser moves the atoms and the cell, with the stress corrected for the finite cutoff."}, "values": {"volume_Å3_per_atom": 13.62, "density_g_per_cm3": 8.58, "formation_energy_eV_per_atom": -0.031, "band_gap_eV": 0.0, "magnetic_order": "antiferromagnetic", "net_spin_moment_μB_per_formula_unit": 0.0, "largest_atomic_spin_moment_μB": 1.46}, "structure": {"cell": {"a": 6.017}, "sites": [["Fe", "8c", 0.25, 0.25, 0.25], ["V", "4a", 0, 0, 0], ["Sn", "4b", 0.5, 0.5, 0.5]], "relaxed_in": "PBE", "starting_structure": "a measured one from the Crystallography Open Database", "before_relaxation": {"space_group": "Fm-3m", "cell": {"a": 5.959}, "sites": [["Fe", "8c", 0.25, 0.25, 0.25], ["V", "4a", 0, 0, 0], ["Sn", "4b", 0.5, 0.5, 0.5]]}}, "measured": ["Measured at an unlisted temperature: a = 5.959 Å (Buschow et al., Journal of Magnetism and Magnetic Materials 38, 1, 1983; COD 1523356). The relaxed volume is 3.0% larger."], "notes_on_the_results": {"notes": ["Relaxed Fe₂VSn: space group Fm-3m, 4 atoms in the primitive cell, 13.62 Å³ per atom, 8.58 g/cm³", "Neighbours: Fe has 4 Sn at 2.61 Å, 4 V at 2.61 Å and 6 Fe at 3.01 Å. V has 8 Fe at 2.61 Å and 6 Sn at 3.01 Å. Sn has 8 Fe at 2.61 Å and 6 V at 3.01 Å.", "Formation energy: −0.031 eV per atom, from ferromagnetic bcc Fe (space group Im-3m), bcc V (space group Im-3m) and grey Sn (space group Fd-3m).", "Magnetism: antiferromagnetic, with no net moment. Spins are opposed in 1/3 of the Fe–Fe pairs at 3.01 Å and in 2/3 at 4.25 Å. The spins form alternating (100) layers, 3.0 Å apart. The moments within atomic spheres, whose radii are about 0.4 of each atom's shortest bond and so grow with it, are Fe ±1.46 μB.", "This is the lowest state found from 13 collinear starts. On the structure relaxed from parallel spins, rougher runs with fewer k-points give the states these energies in meV per Fe, by the share of pairs that are opposed: this order (1/3 of Fe–Fe at 2.99 Å), −63; 2/3 of Fe–Fe at 2.99 Å (1.0 μB on Fe), −1.2; Fe opposed to V (all of Fe–V at 2.59 Å and none of Fe–Fe at 2.99 Å) (0.7 μB on Fe and 0.3 μB on V), 0. With each relaxed and with the full k-points, this state lies 81 meV per Fe below the state that parallel spins led to. Some spins of a parallel start turned over by themselves, so there is no relaxed parallel state to compare with. The list leaves out further states, from +4.8 up.", "This order strains the crystal by up to 2.8%, which is averaged out in the structure above.", "Band gap (PBE): none, so it is a metal. The density of states at the Fermi level, averaged over about 0.1 eV, is 0.51 per eV per atom."]}, "run_times": {"this_calculation": ["VASP, PBE single point, 19 runs: from 13 s (4 atoms, 432 k-points, light settings) to 1.7 min (8 atoms, 216 k-points, spin-polarised, light settings) on 16 vCPUs, summing to 17 min.", "The learned potential PET-OMat, finite-difference Hessian to precondition DFT's relaxation, 6 runs: from 7 s (4 atoms) to 7 s (8 atoms) on 4 vCPUs (Intel Xeon), summing to 42 s.", "VASP, PBE relaxation, 6 runs (spin-polarised): from 57 s (4 atoms, 7×7×7 k-mesh, 3 steps) to 9.3 min (8 atoms, 150 k-points, 7 steps) on 16 vCPUs, summing to 23 min.", "VASP, PBE single point with band energies (8 atoms, 400 k-points, bands at 123 k-points, spin-polarised): 7.1 min on 16 vCPUs (Intel Xeon).", "Together these used 13 vCPU-hours."]}}